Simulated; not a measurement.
{"material": "amorphous Ge₃₆As₂₈Te₂₆S₁₀", "nominal_atomic_percent": {"As": 28.0, "Ge": 36.0, "S": 10.0, "Te": 26.0}, "how_its_cells_were_made": "A learned potential (a NEP) cooled 6 melts of about 100 atoms (starting temperature 1200 K) at 0.7 K/ps, under 0.3 GPa, and another, PET-MAD, annealed them. VASP, in r²SCAN+rVV10 without spin, then relaxed each glass's atoms and volume at 0 K. The melts were cooled under a load, which was chosen to bring six trial glasses near their measured densities. So fast a quench leaves more disorder than a real glass has, and the composition may really crystallise or unmix.", "cell": "Number 3 of 6. One cell's values scatter about the glass's.", "atoms_in_the_cell": {"As": 28, "Ge": 36, "S": 10, "Te": 26}, "structure": {"method": "A learned potential's quench, last relaxed in r²SCAN+rVV10 by our DFT code.", "cubic_cell_side_angstrom": 13.967, "positions_angstrom": {"As": [[6.91, 7.19, 6.4], [13.07, 13.69, 9.86], [0.06, 11.54, 10.81], [0.52, 5.78, 11.56], [0.15, 8.77, 3.83], [5.84, 6.97, 2.25], [1.64, 5.14, 8.29], [5.56, 9.38, 2.15], [1.48, 10.46, 9.07], [9.45, 2.23, 6.42], [2.23, 7.63, 3.05], [12.28, 4.93, 10.67], [8.26, 7.1, 2.21], [12.34, 13.08, 7.57], [4.86, 6.41, 5.31], [13.95, 6.07, 1.43], [0.15, 10.64, 6.96], [4.83, 0.3, 13.84], [12.64, 5.21, 4.91], [0.68, 8.26, 6.19], [2.78, 12.41, 8.34], [2.31, 4.35, 10.56], [12.48, 6.98, 3.16], [10.78, 3.5, 2.05], [0.98, 7.2, 9.51], [13.26, 2.11, 2.4], [2.11, 11.93, 6.0], [7.05, 10.01, 0.22]], "Ge": [[7.0, 11.19, 8.37], [4.72, 5.2, 11.25], [5.44, 6.07, 13.76], [3.91, 5.77, 7.58], [9.39, 8.73, 0.28], [12.6, 9.21, 10.96], [5.69, 12.0, 5.14], [7.86, 4.76, 6.58], [12.52, 7.05, 6.61], [6.74, 1.88, 0.69], [2.32, 1.87, 11.17], [12.07, 10.82, 0.21], [7.05, 12.06, 1.6], [8.7, 7.15, 4.69], [5.9, 3.19, 10.11], [1.38, 0.36, 9.26], [10.24, 3.37, 8.49], [0.89, 4.02, 2.46], [12.1, 4.82, 0.45], [8.58, 4.61, 1.85], [1.73, 10.87, 0.52], [0.49, 0.39, 1.09], [12.45, 6.96, 9.19], [11.78, 1.32, 6.69], [9.21, 0.02, 3.81], [4.14, 0.87, 6.91], [1.18, 0.28, 5.59], [10.31, 8.39, 8.56], [10.45, 2.2, 13.76], [9.98, 11.75, 10.33], [5.8, 9.14, 12.02], [8.08, 0.58, 7.59], [2.5, 1.41, 13.75], [3.26, 9.09, 1.32], [7.69, 1.31, 9.99], [12.98, 0.97, 4.58]], "S": [[7.09, 7.28, 12.62], [6.41, 0.16, 6.06], [9.61, 5.15, 4.96], [10.66, 10.15, 1.78], [13.92, 9.52, 0.1], [4.56, 1.59, 11.08], [5.7, 10.34, 6.78], [1.45, 1.67, 7.42], [11.63, 10.27, 9.09], [10.88, 10.12, 12.39]], "Te": [[4.82, 13.25, 2.3], [3.36, 7.77, 13.08], [8.18, 9.57, 10.17], [10.88, 6.26, 12.61], [3.23, 1.44, 4.41], [2.39, 12.06, 12.23], [5.32, 12.5, 9.86], [13.14, 2.89, 12.96], [8.79, 13.96, 0.96], [8.11, 11.42, 3.94], [2.98, 3.75, 0.9], [3.7, 8.73, 4.96], [10.63, 8.77, 5.64], [5.2, 3.38, 7.5], [8.06, 3.8, 13.26], [11.64, 12.81, 3.88], [5.06, 7.14, 9.46], [10.18, 1.7, 10.5], [1.12, 12.3, 2.58], [8.78, 5.41, 9.11], [1.31, 4.71, 4.95], [9.38, 12.27, 7.61], [12.78, 3.36, 7.98], [12.4, 13.39, 13.66], [7.46, 13.22, 11.56], [6.72, 3.15, 3.02]]}}, "density": {"method": "The volume that VASP's r²SCAN+rVV10 gave after the learned potential's quench.", "known_error": "It was about 4% under the measured density in 32 chalcogenide glasses and films.", "g_per_cm3": 5.09}, "thermal_conductivity": {"method": "Calculated by the harmonic theory of Allen and Feldman, in r²SCAN+rVV10 without spin, by our plane-wave PAW DFT code. That relaxed the cell's atoms again at its volume, to 0.003 eV/Å, and found its force constants by perturbation theory, at 300 eV and Γ. They were interpolated to 4×4×4 wavevectors. The long-ranged forces of the Born charges are left out in this cell, where the filled and empty levels at that k-point, which may be a defect's, lie within 0.5 eV, and the levels there are smeared by 0.05 eV. A mode's diffusivity sums its couplings to the others by the heat flux, and we gave that sum's delta function a Gaussian's standard deviation of 0.43 meV, which is four spacings of the lower half of the modes. The modes have Bose–Einstein statistics, and the structure is frozen at every temperature. Anharmonicity, the long free paths of sound waves, any electrons' heat and a film's interfaces are left out.", "known_error": "It usually reads low, and it failed its check on changes. For about 35 chalcogenide glasses and films at room temperature, it gave a median of about 0.75 of the measured value, and 0.6 to 1.15 for eight in ten. Most bulk selenides read about 0.7, as did Ge₂Sb₂Te₅, the best-measured film, while one laboratory's films and two Te-rich glasses mostly read high. It followed the changes among bulk Ge–Ga–Se glasses, but among like tellurides it did worse than assuming none. Other temperatures are unchecked, and many such glasses soften or crystallise below 600 K.", "at_300_k_w_per_m_k": 0.181, "along_x_y_and_z_at_300_k_w_per_m_k": [0.203, 0.163, 0.176], "by_temperature_w_per_m_k": {"100 K": 0.162, "150 K": 0.173, "200 K": 0.177, "250 K": 0.179, "300 K": 0.181, "400 K": 0.182, "500 K": 0.182, "600 K": 0.183}}, "run_times": ["r²SCAN+rVV10 relaxation, perturbation theory and Allen–Feldman sums in our DFT code (100 atoms): 882 s on 16 vCPUs (AMD EPYC)."]}